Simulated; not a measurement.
{"formula": "Cu2ZnSnSe4", "space_group": "I-42m", "property": "the electronic and static permittivities, Born charges and optical vibrations at Γ", "method": {"name": "the dielectric response, starting from the crystal as relaxed in HSE06+D3", "program": "Our DFT code for the ground state", "in_general": "Perturbation theory gives the electronic permittivity and, except in most magnets, the Born charges. Where it can't take the ground state's functional, another stands in. Harmonic vibrations give the ions' part. Against measurements, r²SCAN's electronic permittivity was typically 5% off (HSE06's 2%), at worst 31% high or 66% low, and the top frequency 3%. Across 120 crystals, r²SCAN's static permittivity was typically 4% off below 20, and 21% above. Our DFT code gives the electrons' response and force constants. A repeat uses VASP. Our own scripts take slopes where runs give only forces or Berry phases, impose symmetry and sum rules, find the modes, and apply Gonze and Lee's formulas."}, "values": {"electronic_permittivity": null, "static_permittivity": null, "refractive_index": null, "birefringence": null, "lowest_optical_vibration_at_Γ_in_cm⁻¹": null, "highest_vibration_at_Γ_without_the_longitudinal_shift_in_cm⁻¹": null, "highest_vibration_at_Γ_with_the_longitudinal_shift_in_cm⁻¹": null}, "structure": {"cell": {"a": 5.623, "c": 11.315}, "sites": [["Cu", "4d", 0, 0.5, 0.25], ["Zn", "2a", 0, 0, 0], ["Sn", "2b", 0, 0, 0.5], ["Se", "8i", 0.2429, 0.2429, 0.1326]], "relaxed_in": "HSE06+D3", "starting_structure": "a calculated one from the Materials Project"}, "notes_on_the_results": {"notes": ["Permittivity: no result. Its electrons found their state only from a start with a U, so the response's own runs could settle in another."], "on_the_method": {"caveats": ["This is the stannite ordering. Neutron studies find the kesterite ordering, with Cu and Zn partly mixed."]}}}